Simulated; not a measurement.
{"formula": "V3W3Al2", "space_group": "Pmm2", "property": "orbital make-up of the electronic states", "method": {"name": "r²SCAN, with Löwdin's projections of the states", "program": "our DFT code", "known_error": "In our tests on 61 crystals, our DFT code and VASP agreed within 0.05 eV on a centre and 1 point on a share nine times in ten, but another choice of orbitals often changes a share by 10 to 60% of itself, and typically moves a centre by 0.1 eV, or by 0.3 for an early metal's d and 0.7 for a metal's p."}, "notes": ["Our DFT code projects the states on free atoms' orbitals, made orthogonal by Löwdin's method, and our own script averages over energy, so counts and shares are approximate.", "A shell's centre is the mean energy of the middle 80% of its filled states, over all its element's atoms, and its marks are the means around their 10% and 90% points. Its count includes its share of the bonds, so a formally empty shell has one too.", "Energies are from the Fermi level, and states are counted down to −17 eV. A shell may have gaps between its marks, so its centre is a mean and needn't be a level. Weight in a distant band can pull a mark far out, and the centre too.", "Densities of states are of both spins, and are converged to about 5%, except beside narrow peaks and in dips. Those at the Fermi level are averaged over about 0.1 eV, so beside a steep edge they take in its tail.", "The rest of the states lies in shells that aren't named, such as most elements' outer s, or in no orbital, as between the atoms. Most metals' empty p shells aren't projected on, so their neighbours' counts and shares take in part of that weight.", "These states are calculated without spin–orbit coupling, which would split W 5d."], "caution": "The crystal's structure or ground state is in some doubt; see the notes after the results.", "values": {"filled_shells": {"V 3d": {"electrons_per_atom": 3.9, "centre_eV": -1.39, "lower_mark_eV": -3.5, "upper_mark_eV": -0.2}, "W 5d": {"electrons_per_atom": 5.1, "centre_eV": -2.33, "lower_mark_eV": -4.6, "upper_mark_eV": -0.5}, "Al 3p": {"electrons_per_atom": 2.5, "centre_eV": -2.92, "lower_mark_eV": -5.5, "upper_mark_eV": -0.7}}, "states_at_the_fermi_level_per_eV_per_atom": 0.83, "mean_states_per_eV_per_atom_in_ranges_from_the_fermi_level": {"−1.5 to 0 eV": 1.08, "−0.3 to 0 eV": 1.23, "0 to 0.3 eV": 0.54, "0 to 1.5 eV": 0.51}, "shares_at_the_fermi_level_percent": {"V 3d": 58, "W 5d": 26, "Al 3p": 7, "the rest": 9}, "states_at_the_fermi_level_per_eV_per_atom_of_its_element": {"V 3d": 1.29, "W 5d": 0.58, "Al 3p": 0.22}}, "structure": {"cell": {"a": 4.802, "b": 4.995, "c": 4.852}, "sites": [["V", "1a", 0, 0, 0], ["V", "2f", 0.2569, 0.5, 0.2538], ["W", "1a", 0, 0, 0.503], ["W", "2h", 0.5, 0.2504, 0.7468], ["Al", "1b", 0, 0.5, 0.7555], ["Al", "1c", 0.5, 0, 0.2437]], "relaxed_in": "r²SCAN", "starting_structure": "a calculated one from the Open Quantum Materials Database"}, "ground_state": {"method": "r²SCAN", "program": "our DFT code", "energy_above_hull_meV_per_atom": 70, "magnetic_order": "ferromagnetic", "kind_of_order_is_decided_in_this_method": false}, "notes_on_the_results": {"notes": ["Within 1.5 eV of the Fermi level the density of states, per eV and atom and averaged over about 0.1 eV, is highest (1.55) at −0.40 eV. It stays above half of that from −0.88 to +0.03 eV. Within 1.5 eV of the Fermi level it is lowest (0.31) at +0.40 eV.", "The remaining notes are on the crystal's structure and ground state.", "Another structure of this formula, one from OQMD in space group R32, lies 23 meV per atom below the crystal.", "The magnetic order is undecided, since the lowest states are too close to rank with confidence. DFT often gives a metal weak moments that the real one lacks, so this one's may not be real."]}, "run_times": {"this_property": ["Our DFT code, r²SCAN single point with density of states (8 atoms, 448 k-points, 2,548-point k-mesh for the density of states, spin-polarised): 56 s on 16 vCPUs (AMD EPYC)."]}}